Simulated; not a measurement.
{"property": "XPS core-level shifts at a defect", "host": "α-Al₂O₃", "formula": "Al2O3", "space_group": "R-3c", "defect": "La on a site of Al next to Zr on a site of Al", "symbol": "La_Al–Zr_Al(+1)", "charge": 1, "series": ["Core-level shifts of Zr in α-Al₂O₃", "Core-level shifts of the host's atoms around a guest on a site of Al next to Zr on a site of Al in α-Al₂O₃"], "method": "Every value is calculated by DFT, and not measured, in the plane-wave PAW program VASP 6.6.1. The cell has 190 sites, on a lattice from r²SCAN in our DFT code, with one mean-value k-point, a cutoff of 410 eV and the PAW files Al_GW, La, O and Zr_sv. The start is the lowest state of this charge in an earlier search of many sites, shapes and spins, in r²SCAN and HSE06. Its relaxation is in the meta-GGA r²SCAN, as a closed shell. That state's bonds, charges and core levels are used to choose at most three atoms, within 5.5 Å of the defect. On that structure, r²SCAN, the screened hybrid HSE06 and the GGA PBEsol give each one's binding energy as the difference of two total energies (ΔSCF), without and with a whole core hole. Its electron leaves the cell, the valence electrons relax, and the atoms and the other core electrons are held. The hole has no spin, and there is no spin–orbit coupling. Such an energy holds a constant of the PAW file, so only its shift is given, from a reference in the same supercell. Our own code aligns each cell with the perfect one by its far atoms' core levels, and takes out the potential of a charged defect's images, as Kumagai and Oba's point charges (Phys. Rev. B 89, 195205) in the crystal's calculated static permittivity. Bader charges are from critic2, with the smooth valence density summed in the whole density's basins, so they can differ from all-electron ones. The warm-ups start from neutral atoms' density, which in a charged cell draws a harmless warning from VASP's mixer (BRMIX).", "definitions": "A positive shift is to a higher binding energy. It's that between two peaks of one sample, with one Fermi level, in the limit of few defects. A defect that moves the Fermi level also moves all the peaks together, which isn't counted. A charged defect's own potential is counted, with no screening by free carriers or by a nearby defect of the other sign. The initial-state part is from the Kohn–Sham core level in the ground state, and the screening part is the rest, which is negative where the electrons screen the hole better than at the reference. The final state is the one that an SCF with a closed shell reached, and there are no satellites, widths or intensities. Few atoms lie beside a dilute defect, so a shift doesn't show that its peak could be seen. A small v is a vacancy.", "lab_check": "This method missed its lab check, whose mark was a mean miss of 25%. On 36 shifts of a host's atom with one or two known bonds changed, r²SCAN's mean miss was 0.63 eV, or 56% of the measured shifts' mean size (59% in HSE06 and 52% in PBEsol). Of the 34 that were measured at 0.3 eV or more, it gave 33 the right sign and 1 almost no shift, but it gave the smaller shift of Si–H in silicon the wrong sign. All are lines of O, C, Si, Ge or As, so no metal's line was checked, and none was measured at a lone defect in a bulk crystal. They are of the same bond at a surface, at an interface or in a film, where its strain, screening and charge differ. Our shift was too large in 13 of the 14 where our defect was charged (mostly O–H), and too small in 15 of the 22 where it was neutral. On 6 shifts between two forms of a guest, mostly in heavily doped or implanted samples, r²SCAN's mean miss was 2.55 eV (89%), with every sign right. Most of that miss is from two shifts in SiO₂ between forms of opposite charge, which it made about 2.5 times too large.", "known_error": "In our tests in r²SCAN, a cell about twice as large moved 35 shifts at 16 charged defects by a mean 0.02 eV (1.5% of their mean size) and at most 0.08, and 12 shifts at 6 neutral ones by a mean 0.04 eV (6%) and at most 0.15, at a deep defect in silicon. A cutoff of 600 eV with harder PAW files for the light elements moved 20 shifts by a mean 0.01 eV (0.7%). Like atoms' core levels in the perfect cells differ by up to 0.04 eV, and mostly by under 0.01, so a shift of under 0.1 eV means little. Searching 61 defects again, with three times the random moves, found a lower state at 7 of their 183 stable charges (4%).", "notes": ["La's own line isn't given, as charge that falls into its 4f shell splits that line."], "lines": [{"line": "Zr 3d", "atom": "Zr2", "which": "the defect's own Zr", "neighbours_in_r²SCAN": "6 O at 2.01 to 2.09 Å", "Bader_charge_in_r²SCAN_e": 2.64, "against": "the line of Zr_Al(+1) in the same crystal", "shift_eV": {"r²SCAN": -0.33, "HSE06": -0.32, "PBEsol": -0.33}, "agreement_between_methods": "The three methods agree on the sign. They span 0.01 eV, or 3% of their mean size.", "parts_in_r²SCAN_eV": {"initial_state": -0.35, "screening": 0.02}, "alignment_and_images_included_in_r²SCAN_eV": 0.13, "reference_sites_in_r²SCAN": [{"neighbours": "6 O at 1.98 to 2.15 Å", "Bader_charge_e": 2.63}]}, {"line": "O 1s", "atom": "O6", "which": "the O whose bonds the defect changes most, or one of several such, which is on or near a site of its own, 2.1 Å from the nearest part of the defect", "neighbours_in_r²SCAN": "2 Al at 1.86 to 1.87 Å, 1 Zr at 2.09 Å and 1 La at 2.54 Å", "Bader_charge_in_r²SCAN_e": -1.53, "against": "the line of O in the perfect crystal", "shift_eV": {"r²SCAN": -0.09, "HSE06": -0.04, "PBEsol": -0.08}, "agreement_between_methods": "The three methods agree that it's within 0.1 eV of zero. They span 0.05 eV.", "parts_in_r²SCAN_eV": {"initial_state": 0.33, "screening": -0.42}, "alignment_and_images_included_in_r²SCAN_eV": 0.57, "reference_sites_in_r²SCAN": [{"neighbours": "4 Al at 1.86 to 1.97 Å", "Bader_charge_e": -1.67}]}, {"line": "O 1s", "atom": "O3", "which": "of the O at and around the defect, the one with the largest initial-state shift, which is on or near a site of its own, 2.0 Å from the nearest part of the defect", "neighbours_in_r²SCAN": "3 Al at 1.85 to 2.02 Å and 1 Zr at 2.01 Å", "Bader_charge_in_r²SCAN_e": -1.56, "against": "the line of O in the perfect crystal", "shift_eV": {"r²SCAN": 0.4, "HSE06": 0.44, "PBEsol": 0.39}, "agreement_between_methods": "The three methods agree on the sign. They span 0.05 eV, or 12% of their mean size.", "parts_in_r²SCAN_eV": {"initial_state": 0.67, "screening": -0.27}, "alignment_and_images_included_in_r²SCAN_eV": 0.56, "reference_sites_in_r²SCAN": [{"neighbours": "4 Al at 1.86 to 1.97 Å", "Bader_charge_e": -1.67}]}], "structure_in_r²SCAN": {"shape": "One La lies 0.63 Å from a 6-fold site of Al, with 9 O at 2.13 to 2.78 Å. One Zr lies on a 6-fold site of Al, with 6 O at 2.01 to 2.09 Å. Those two atoms are 3.29 Å apart.", "largest_force_eV_per_Å": 0.02, "triplet_above_the_closed_shell_at_this_structure_and_k_point_eV": 5.78, "nearest_and_most_shifted_atoms": {"columns": "atom, x, y and z (Å from the defect's middle), Bader charge (e), and initial-state shift (eV; Al 2p, O 1s and Zr 3d) from its own site in the perfect crystal, or for one of the defect's own atoms from its reference", "rows": ["La1 0.000 0.000 1.644 +2.05 –", "Zr2 0.000 0.000 -1.644 +2.64 -0.35", "O3 -1.001 1.509 -2.527 -1.56 +0.67", "O4 1.807 0.113 -2.528 -1.56 +0.67", "O5 -0.806 -1.621 -2.527 -1.56 +0.67", "O6 0.809 1.401 -0.317 -1.53 +0.33", "O7 -1.618 0.000 -0.317 -1.53 +0.33", "O8 0.809 -1.401 -0.318 -1.53 +0.32", "O9 -1.150 -1.784 1.872 -1.57 -0.03", "O10 2.120 -0.104 1.872 -1.57 -0.03", "O11 -0.970 1.888 1.872 -1.57 -0.03", "O12 0.722 -1.439 3.913 -1.66 +0.63", "O13 -1.607 0.095 3.913 -1.66 +0.63", "O14 0.885 1.345 3.914 -1.66 +0.63", "Al15 2.477 1.430 -1.146 +2.51 +0.41", "Al16 0.000 -2.859 -1.146 +2.51 +0.40", "O17 0.725 -4.028 4.027 -1.68 +0.48", "O18 -3.851 1.386 4.027 -1.68 +0.48"]}, "references": {"Zr_Al(+1)": "One Zr lies on a 6-fold site of Al, with 6 O at 1.98 to 2.15 Å."}, "primitive_cell_Å": ["-4.7596 0.0000 0.0000", "2.3798 -4.1219 0.0000", "-2.3798 1.3740 4.3321"], "supercell_matrix": [[-2, -3, -1], [0, 2, -1], [3, 0, -1]], "nearest_image_Å": 12.7}, "run_times": ["r²SCAN relaxation in VASP, with core levels and a triplet's single point, 2 runs (190 atoms): 839 to 1,112 s each on 16 vCPUs (AMD EPYC).", "r²SCAN relaxation of the perfect cell in VASP, with core levels and Bader charges (190 atoms): 284 s on 16 vCPUs (AMD EPYC).", "r²SCAN single point in VASP, and its Bader charges in critic2, 3 runs (190 atoms): 164 to 226 s each on 16 vCPUs (AMD EPYC, Intel Xeon).", "r²SCAN single points without a core hole and with each, in VASP, from a semilocal warm-up, 3 runs (190 atoms): 305 to 1,250 s each on 16 vCPUs (AMD EPYC).", "HSE06 single point without a core hole, in VASP, from a semilocal warm-up, 3 runs (190 atoms): 919 to 1,664 s each on 16 vCPUs (AMD EPYC).", "HSE06 single point with a core hole, in VASP, from a semilocal warm-up, 5 runs (190 atoms): 904 to 1,701 s each on 16 vCPUs (AMD EPYC, Intel Xeon).", "PBEsol single points without a core hole and with each, in VASP, from a semilocal warm-up, 3 runs (190 atoms): 247 to 559 s each on 16 vCPUs (AMD EPYC, Intel Xeon).", "PBEsol single point without a core hole, in VASP, from a semilocal warm-up (190 atoms): 63 s on 16 vCPUs (Intel Xeon)."]}